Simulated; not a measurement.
{"formula": "Tl3Sc(PO4)2", "space_group": "P-3m1", "property": "band gap", "method": {"name": "HSE06, without phonons or spin–orbit coupling, but for the values that name the coupling", "program": "dft", "known_error": "In our tests on 56 compounds of Tl, Pb or Bi, HSE06 without spin–orbit coupling missed the measured gap by 0.5 eV on average, and was usually too wide."}, "notes": ["The change that spin–orbit coupling makes to the gap is from HSE06 made self-consistent with it.", "In our tests on 16 gaps under 4 eV, HSE06 with the coupling was 0.2 eV narrower than measured on average, and it can be 1 eV narrower in an ionic crystal."], "values": {"band_gap_eV": 4.62, "gap_type": "indirect", "valence_top_at": "H", "conduction_bottom_at": "L", "least_direct_gap_eV": 4.71, "least_direct_gap_at": "L", "band_gap_with_spin_orbit_eV": 4.4, "least_direct_gap_with_spin_orbit_eV": 4.49}, "structure": {"cell": {"a": 5.493, "c": 8.17}, "sites": [["Tl", "1a", 0, 0, 0], ["Tl", "2d", "1/3", "2/3", 0.2245], ["Sc", "1b", 0, 0, 0.5], ["P", "2d", "1/3", "2/3", 0.7103], ["O", "2d", "1/3", "2/3", 0.8972], ["O", "6i", 0.1799, 0.8201, 0.6477]], "relaxed_in": "r²SCAN", "starting_structure": "a calculated one, made by putting other elements into a structure from the Materials Project or the Crystallography Open Database and relaxing it with the learned potential PET-OMat"}, "ground_state": {"method": "r²SCAN", "program": "dft", "energy_above_hull_meV_per_atom": 25, "band_gap_eV": 3.89, "band_gap_with_spin_orbit_eV": 3.66, "magnetic_order": "none"}, "run_times": {"this_property": ["HSE06 single point with band energies, 2 runs (14 atoms): 11 s (18 k-points, bands at 2 k-points) and 28 s (36 k-points, bands at 5 k-points) on 16 vCPUs (Intel Xeon).", "HSE06+SOC single point with band energies (14 atoms, 18 k-points, bands at 2 k-points): 2.1 min on 16 vCPUs (Intel Xeon).", "Together these used 44 vCPU-minutes."]}}